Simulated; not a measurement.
{"formula": "YTaO4", "space_group": "C2/c", "property": "point defect", "of": {"defect": "Ta on Y's site"}, "method": {"name": "HSE06 supercell at one k-point, with the atoms held where r²SCAN left them after a search in PBEsol, and corrected for its size", "program": "VASP 6.6.1, with our DFT code for the band gap and the permittivities, and pydefect 0.10.1 for the correction", "known_error": "This sort of defect wasn't checked systematically, but donors' levels deeper than 0.1 eV were 0.3 eV from measured ones on average, and anion vacancies' 0.5 eV."}, "notes": ["Charges from +2 to −4 were calculated, in a supercell of 60 atoms whose images lie 9.8 Å apart. There, at one mean-value k-point, away from Γ, VASP relaxed 28 defect structures with PBEsol, and then, with r²SCAN, the best at each charge that the defect held. A relaxation stops, often at its first step in the second functional, once it is predicted to gain under 4 meV more in the first or 8 meV in the second, and that gain is counted. One that runs out of steps may have up to 50 meV left. The size correction (after Kumagai and Oba) uses a static permittivity of 13 to 29 by axis.", "VASP then ran HSE06 on seven of the defect's structures and on the perfect cell, with the atoms held. Those are the states that were stable in r²SCAN or might become so, and the hybrid hasn't tested any other charge. The valence-band top is the perfect cell's highest level, moved by r²SCAN's step from its k-point to the true top, and the gap of 5.7 eV is HSE06's by our DFT code. These values leave out spin–orbit coupling, which hardly changes the ground state's gap.", "In such a compound of Ta, HSE06's gap may be too wide as well as too narrow, and the levels' depths err with it.", "The remaining notes are on the crystal's structure and ground state.", "In a wide-gap oxide of Ti, V, Nb, Ta, Mo or W, the gap in r²SCAN is typically 0 to 15% below the measured edge of absorption, by our tests."], "caution": "Some of these results are doubtful; see the notes after them.", "values": {"host_band_gap_eV": 5.71, "stable_charges": null, "transition_levels": [{"charges": "+2/+1", "above_valence_band_eV": 3.89, "below_conduction_band_eV": 1.83}, {"charges": "+1/-1", "above_valence_band_eV": null, "below_conduction_band_eV": null}, {"charges": "-1/-4", "above_valence_band_eV": null, "below_conduction_band_eV": null}]}, "structure": {"cell": {"a": 6.99, "b": 10.966, "c": 5.06, "beta": 130.65}, "sites": [["Y", "4e", 0, 0.1314, 0.25], ["Ta", "4e", 0, 0.6018, 0.25], ["O", "8f", 0.1575, 0.2903, 0.6607], ["O", "8f", 0.2426, 0.4686, 0.2118]], "relaxed_in": "r²SCAN", "starting_structure": "a calculated one from the Materials Project"}, "ground_state": {"method": "r²SCAN", "program": "our DFT code", "energy_above_hull_meV_per_atom": 0, "magnetic_order": "none"}, "notes_on_the_results": {"notes": ["The study in r²SCAN has these doubts. The closed shell at a charge of −2 came out unstable beside a stable open one, from whose structure it wasn't started. So a lower form or spin of it may have been missed, and its energy and levels aren't settled. The hybrid ran only on its structures, so a level beside a charge of −2 isn't settled here either.", "At a charge of 0 it was run only without spin, between two states that have spin. So a lower state there may have been missed, and the level that skips it isn't settled.", "As the Fermi level rises through the gap, the defect's charge seems to go from +2 to +1, then −1, then −4. (+2/+1) lies 3.89 eV above the valence-band top and 1.83 eV below the conduction-band bottom. (+1/−1) isn't settled, and came out 5.11 eV above the valence-band top and 0.61 eV below the conduction-band bottom. It takes more than one electron at once, but there the charge 0 lies 0.03 eV higher, so near that a negative U isn't shown. (−1/−4) isn't settled, and came out 5.49 eV above the valence-band top and 0.22 eV below the conduction-band bottom. It takes more than one electron at once (negative U), and there the charge −2 lies 0.28 eV higher and −3 lies 0.21 eV higher.", "Counting from the valence-band top, the study from r²SCAN's energies, in the same gap, has (+2/+1) at 3.98 eV; (+1/0) at 5.00 eV; (0/−1) at 5.07 eV; (−1/−4) at 5.51 eV. Not all of that study's levels are settled.", "At a charge of +2, it has 8 O at 2.04 to 2.32 Å, where Y had 8 O at 2.29 to 2.45 Å. At a charge of +1, with one unpaired electron and 89% of the atoms' spin on one Ta, it has 8 O at 2.14 to 2.31 Å, where Y had 8 O at 2.29 to 2.45 Å. At a charge of −1, with one unpaired electron and 86% of the atoms' spin on three Ta, it has 7 O at 2.05 to 2.29 Å, where Y had 8 O at 2.29 to 2.45 Å (of which 1 O is now 2.70 Å away). At a charge of −4, it has 4 O at 2.11 Å, where Y had 8 O at 2.29 to 2.45 Å (of which 4 O are now 2.78 to 3.41 Å away), and lies 1.1 Å off the site.", "At a charge of −1, HSE06 leaves a force of 1.0 eV/Å, net of any in the perfect cell, on an atom, so that state might gain up to some tenths of an eV by relaxing.", "Where Ta has a partly filled d or f shell, its levels are less sure, since its structures and spins are r²SCAN's, and a hybrid too can misplace such a shell. That near the conduction-band bottom, and at so high a charge, (−1/−4) may not lie in the gap at all, given the error of the correction for the cell's size.", "Places off the site weren't searched at a charge of +2, and so small an ion may lie lower at one. Only the nearest neighbours are listed, so longer bonds may be left out.", "Another form of this crystal is 4 meV per atom lower, so this one may be unstable to a distortion that this supercell can't hold."]}, "run_times": {"this_property": ["Our DFT code, r²SCAN single point (12 atoms, 75 k-points): 8 s on 4 vCPUs (AMD EPYC).", "Our DFT code, HSE06 single point with band energies (12 atoms, 45 k-points, bands at 4 k-points): 39 s on 16 vCPUs (AMD EPYC).", "Our DFT code, r²SCAN single point with band energies (12 atoms, 147 k-points, bands at 4 k-points): 11 s on 4 vCPUs (AMD EPYC).", "Our DFT code, r²SCAN DFPT Γ-point phonons, permittivity and Born charges with their ground state (12 atoms, 75 k-points, further k-points of its own for the field's response): 18 s on 16 vCPUs (AMD EPYC).", "pydefect, finite-size charge corrections, 34 runs: 2 to 3 s each on 4 vCPUs (AMD EPYC), summing to 86 s.", "Its runs, timed or not, include those on the perfect crystal, and the semilocal search for the defect's structures."]}}